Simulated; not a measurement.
{"formula": "ZnPtO3", "space_group": "R-3", "property": "band gap under pressure", "method": {"name": "r²SCAN, from cells of slightly less and more volume with the shape and atoms relaxed, at 0 K", "program": "dft", "known_error": "In our tests of r²SCAN on nine mostly stiff crystals without moments, the gap's dE/d ln V was on average 1.0 eV from the measured one and its dE/dP 7 meV per GPa, though a soft crystal's error per GPa can be many times that."}, "notes": ["The slopes leave out spin–orbit coupling, which can change them.", "The remaining notes are on the crystal's structure and ground state.", "The gap of an oxide of Zn, Cd, In or tetravalent Sn in r²SCAN is often half the real one."], "values": {"gap_slope_with_pressure_meV_per_GPa": 14.0, "gap_slope_with_log_volume_eV": -2.46, "least_direct_gap_slope_with_log_volume_eV": -2.75, "hydrostatic_bulk_modulus_GPa": 176}, "structure": {"cell": {"a": 5.228, "c": 13.752}, "sites": [["Zn", "6c", 0, 0, 0.1297], ["Pt", "6c", 0, 0, 0.3409], ["O", "18f", 0.0128, 0.3125, 0.2524]], "relaxed_in": "r²SCAN", "starting_structure": "a calculated one from the Alexandria database"}, "ground_state": {"method": "r²SCAN", "program": "dft", "energy_above_hull_meV_per_atom": 40, "band_gap_eV": 2.03, "band_gap_with_spin_orbit_eV": 2.01, "magnetic_order": "none"}, "notes_on_the_results": {"notes": ["With 2% less and more volume (steps of 0.02 in ln V), and the shape and atoms relaxed, the pressure changes by +3.71 and −3.33 GPa, which is a bulk modulus of 176 GPa. Each 1% of volume changes a by 0.20% and c by 0.61%.", "The r²SCAN gap changes by +50 meV when squeezed and by −49 meV when stretched, so dE/d ln V is −2.46 eV and dE/dP is 14.0 meV per GPa.", "The least direct gap changes by +55 meV when squeezed and by −55 meV when stretched, so its dE/d ln V is −2.75 eV and its dE/dP is 15.7 meV per GPa."]}, "run_times": {"this_property": ["r²SCAN relaxation in a fixed cell, 5 runs (10 atoms, 7×7×7 k-mesh): from 6 s (2 steps) to 9 s (4 steps) on 16 vCPUs (AMD EPYC), summing to 37 s.", "r²SCAN single point with band energies, 3 runs (10 atoms, 98 k-points): from 8 s (bands at 45 k-points) to 10 s (bands at 55 k-points) on 4 vCPUs (AMD EPYC), summing to 26 s.", "Together these used 12 vCPU-minutes."]}}